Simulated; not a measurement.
{"formula": "Ga3Al2", "space_group": "P-1", "property": "Bader charges", "method": {"name": "r²SCAN, with Bader's analysis of the density", "program": "our DFT code", "known_error": "In our tests on over 100 crystals, our DFT code's and VASP's mean charges of an element differed by 0.01 e in the median, and by about 0.3 e at most, in perchlorates, where our DFT code's match a calculation with all the electrons."}, "notes": ["Sites are numbered by element in the order of the structure's list, and are given only where an element's atoms differ by 0.05 e or more.", "A Bader charge is not an oxidation state: in a salt it's usually smaller, and in an alloy it also counts how the atoms share the space.", "Our own script averages the atoms' charges, and gives any maximum of the density on a bond between two like atoms of a non-metal or metalloid to those atoms.", "Electrons between the atoms, as in an electride, count as an atom's unless the density has a maximum there."], "caution": "The crystal's structure or ground state is in some doubt; see the notes after the results.", "structure": {"cell": {"a": 5.004, "b": 5.452, "c": 7.211, "alpha": 83.07, "beta": 74.31, "gamma": 63.69}, "sites": [["Ga", "2i", 0.0098, 0.2345, 0.0422], ["Ga", "2i", 0.2459, 0.7668, 0.5405], ["Ga", "2i", 0.4055, 0.1872, 0.2503], ["Al", "2i", 0.1332, 0.3071, 0.6469], ["Al", "2i", 0.441, 0.6936, 0.1454]], "relaxed_in": "r²SCAN", "starting_structure": "a calculated one from the Alexandria database"}, "values": {"mean_charges_e": {"Ga": -0.4, "Al": 0.61}, "charges_of_unlike_sites_e": {"Ga1": -0.38, "Ga2": -0.4, "Ga3": -0.43}, "mean_basin_volumes_Å3": {"Ga": 18.9, "Al": 14.1}}, "ground_state": {"method": "r²SCAN", "program": "our DFT code", "energy_above_hull_meV_per_atom": 114, "magnetic_order": "none"}, "notes_on_the_results": {"notes": ["The remaining notes are on the crystal's structure and ground state.", "The crystal's relaxation began in space group P1 with 10 atoms in the primitive cell, and ended within 0.03 Å of the higher symmetry of space group P-1.", "Started from a learned potential's guess instead, DFT relaxes the crystal into another form, with space group P-1 and 16.81 Å³ per atom, which is 5 meV per atom lower."]}, "run_times": {"this_property": ["Our DFT code, r²SCAN single point with Bader charges (10 atoms, 540 k-points): 28 s on 16 vCPUs (AMD EPYC)."]}}